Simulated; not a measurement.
{"material": "amorphous Sb₂₇Ge₅Te₅₆S₁₂", "nominal_atomic_percent": {"Ge": 5.0, "S": 12.0, "Sb": 27.0, "Te": 56.0}, "how_its_cells_were_made": "A learned potential (a NEP) cooled 6 melts of about 100 atoms (starting temperature 1200 K) at 0.7 K/ps, under 0.3 GPa, and another, PET-MAD, annealed them. VASP, in r²SCAN+rVV10 without spin, then relaxed each glass's atoms and volume at 0 K. The melts were cooled under a load, which was chosen to bring six trial glasses near their measured densities. So fast a quench leaves more disorder than a real glass has, and the composition may really crystallise or unmix.", "cell": "Number 4 of 6. One cell's values scatter about the glass's.", "atoms_in_the_cell": {"Ge": 5, "S": 12, "Sb": 28, "Te": 57}, "structure": {"method": "A learned potential's quench, last relaxed in r²SCAN+rVV10 by our DFT code.", "cubic_cell_side_angstrom": 15.155, "positions_angstrom": {"Ge": [[6.45, 14.07, 14.27], [11.13, 3.69, 1.83], [7.83, 1.61, 12.28], [3.23, 13.89, 6.32], [14.79, 12.48, 1.68]], "S": [[15.03, 10.74, 3.05], [1.14, 14.49, 6.79], [3.36, 12.98, 11.28], [14.55, 1.57, 4.34], [7.01, 6.23, 7.43], [6.73, 3.46, 11.75], [9.19, 11.47, 5.1], [14.66, 7.44, 2.03], [12.83, 13.53, 2.11], [2.36, 1.21, 11.37], [4.09, 14.05, 8.38], [11.04, 7.04, 12.91]], "Sb": [[12.37, 5.8, 11.28], [13.73, 0.72, 12.16], [6.89, 2.11, 5.49], [8.22, 6.25, 5.3], [12.61, 6.93, 14.86], [8.28, 5.31, 12.29], [5.7, 5.95, 2.39], [4.63, 4.57, 9.1], [9.43, 1.08, 8.17], [7.36, 12.77, 6.12], [5.69, 9.97, 1.51], [12.34, 2.15, 5.35], [8.5, 7.47, 8.95], [0.52, 8.82, 11.22], [2.9, 7.24, 5.37], [2.71, 2.82, 5.42], [1.11, 3.32, 11.56], [8.77, 12.95, 11.11], [14.74, 14.28, 4.91], [9.98, 10.25, 14.34], [13.12, 9.18, 3.19], [3.34, 11.72, 13.43], [3.17, 7.53, 14.44], [3.87, 1.84, 13.29], [3.65, 11.69, 9.03], [13.57, 0.61, 1.4], [14.87, 5.2, 2.97], [10.09, 10.32, 7.08]], "Te": [[12.72, 14.97, 7.37], [2.78, 9.64, 1.12], [3.43, 4.97, 11.66], [12.82, 13.47, 10.98], [8.08, 13.22, 1.56], [3.45, 7.19, 8.28], [11.75, 0.87, 14.29], [9.71, 10.26, 10.96], [0.78, 11.29, 8.75], [9.38, 13.36, 8.3], [1.5, 14.02, 2.64], [1.4, 2.99, 14.38], [5.85, 12.49, 3.22], [4.24, 0.44, 4.61], [3.94, 14.61, 15.04], [0.52, 13.16, 10.87], [2.86, 5.83, 2.09], [12.6, 3.64, 14.78], [14.34, 1.7, 8.58], [8.92, 4.94, 1.21], [9.85, 4.92, 9.94], [6.65, 1.62, 8.28], [2.86, 2.56, 8.31], [6.03, 7.32, 14.94], [6.96, 9.95, 7.82], [9.33, 3.67, 5.64], [12.95, 3.91, 7.73], [3.93, 11.43, 5.8], [15.07, 6.64, 13.02], [6.64, 11.02, 10.39], [3.33, 9.12, 11.93], [0.5, 5.63, 5.67], [13.94, 8.55, 5.96], [10.53, 7.51, 6.31], [5.83, 8.37, 3.89], [4.85, 4.66, 5.43], [8.05, 1.36, 14.89], [3.02, 3.05, 2.26], [12.73, 8.01, 9.54], [6.22, 11.43, 13.61], [8.74, 15.1, 5.09], [1.44, 9.82, 5.87], [12.55, 10.32, 11.16], [0.45, 14.92, 14.19], [10.22, 7.37, 1.51], [14.98, 12.15, 14.23], [6.12, 14.95, 11.63], [12.75, 9.76, 15.15], [12.18, 4.94, 3.93], [12.64, 11.04, 5.87], [10.09, 1.1, 11.05], [8.86, 10.54, 1.8], [5.69, 2.56, 0.98], [6.54, 7.14, 11.03], [10.08, 13.04, 14.04], [10.87, 1.24, 2.57], [0.81, 7.01, 9.06]]}}, "density": {"method": "The volume that VASP's r²SCAN+rVV10 gave after the learned potential's quench.", "known_error": "It was about 4% under the measured density in 32 chalcogenide glasses and films.", "g_per_cm3": 5.45}, "thermal_conductivity": {"method": "Calculated by the harmonic theory of Allen and Feldman, in r²SCAN+rVV10 without spin, by our plane-wave PAW DFT code. That relaxed the cell's atoms again at its volume, to 0.003 eV/Å, and found its force constants by perturbation theory, at 300 eV and Γ. They were interpolated to 4×4×4 wavevectors. The long-ranged forces of the Born charges are left out in this cell, where the filled and empty levels at that k-point, which may be a defect's, lie within 0.5 eV, and the levels there are smeared by 0.05 eV. A mode's diffusivity sums its couplings to the others by the heat flux, and we gave that sum's delta function a Gaussian's standard deviation of 0.28 meV, which is four spacings of the lower half of the modes. The modes have Bose–Einstein statistics, and the structure is frozen at every temperature. Anharmonicity, the long free paths of sound waves, any electrons' heat and a film's interfaces are left out.", "known_error": "It usually reads low, and it failed its check on changes. For about 35 chalcogenide glasses and films at room temperature, it gave a median of about 0.75 of the measured value, and 0.6 to 1.15 for eight in ten. Most bulk selenides read about 0.7, as did Ge₂Sb₂Te₅, the best-measured film, while one laboratory's films and two Te-rich glasses mostly read high. It followed the changes among bulk Ge–Ga–Se glasses, but among like tellurides it did worse than assuming none. Other temperatures are unchecked, and many such glasses soften or crystallise below 600 K.", "cautions": ["Some of these results are doubtful; see the notes after them."], "at_300_k_w_per_m_k": 0.158, "along_x_y_and_z_at_300_k_w_per_m_k": [0.143, 0.173, 0.158], "by_temperature_w_per_m_k": {"100 K": 0.149, "150 K": 0.154, "200 K": 0.156, "250 K": 0.157, "300 K": 0.158, "400 K": 0.159, "500 K": 0.159, "600 K": 0.159}, "notes_on_the_results": {"cautions": ["In this cell, some interpolated modes away from Γ are imaginary, and are left out."]}}, "run_times": ["r²SCAN+rVV10 relaxation, perturbation theory and Allen–Feldman sums in our DFT code (102 atoms): 2,890 s on 16 vCPUs (AMD EPYC)."]}